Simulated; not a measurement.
{"formula": "Sc2Ti2O5S2", "space_group": "I4/mmm", "property": "elastic stiffness", "method": {"name": "r²SCAN, from the stresses under strains of about 1% with the atoms relaxed, at 0 K", "program": "dft", "known_error": "In our tests of r²SCAN on semiconductors and insulators without moments, the bulk modulus was typically 6% from the measured one (167 crystals), and the shear modulus 4%, mostly too high (57)."}, "notes": ["The constants are the independent ones, in Voigt's notation, with x along a and y in the plane of a and b.", "The first three moduli are a polycrystal's, as Hill's means of Reuss's and Voigt's bounds, and they give the sound speeds and the Debye temperature. The hydrostatic bulk modulus is a single crystal's, in the limit of zero pressure. The minimum conductivity is Cahill's estimate of what vibrations alone would carry in the same solid fully disordered, at high temperature, and isn't the crystal's.", "An elastically stable crystal can still have unstable vibrations."], "values": {"bulk_modulus_GPa": 156, "shear_modulus_GPa": 66.1, "young_modulus_GPa": 174, "poisson_ratio": 0.31, "elastically_stable": true, "elastic_constants_GPa": {"C11": 270, "C12": 88.3, "C13": 115, "C33": 228, "C44": 47.9, "C66": 101}, "density_g_per_cm3": 3.64, "hydrostatic_bulk_modulus_GPa": 156, "bulk_modulus_bounds_GPa": [156, 156], "shear_modulus_bounds_GPa": [62.9, 69.3], "universal_anisotropy_index": 0.51, "bulk_over_shear_modulus": 2.36, "young_moduli_along_x_y_z_GPa": [208, 208, 155], "linear_compressibilities_along_x_y_z_per_TPa": [2.05, 2.05, 2.32], "longitudinal_sound_speed_km_per_s": 8.2, "transverse_sound_speed_km_per_s": 4.26, "mean_sound_speed_km_per_s": 4.77, "debye_temperature_K": 594, "minimum_lattice_thermal_conductivity_W_per_m_K": 1.6}, "structure": {"cell": {"a": 3.661, "c": 22.464}, "sites": [["Sc", "4e", 0, 0, 0.3312], ["Ti", "4e", 0, 0, 0.0803], ["O", "2a", 0, 0, 0], ["O", "8g", 0, 0.5, 0.1046], ["S", "4e", 0, 0, 0.2088]], "relaxed_in": "r²SCAN", "starting_structure": "a calculated one from the Alexandria database"}, "ground_state": {"method": "r²SCAN", "program": "dft", "energy_above_hull_meV_per_atom": 64, "magnetic_order": "none"}, "notes_on_the_results": {"notes": ["The remaining notes are on the crystal's structure and ground state.", "At its size, the gap in r²SCAN is typically 20 to 40% too narrow, by our tests, and can be under half the real one."]}, "run_times": {"this_property": ["r²SCAN relaxation in a fixed cell for the elastic constants, 5 runs (11 atoms, 400 k-points): from 8 s (1 step) to 24 s (5 steps) on 16 vCPUs, summing to 92 s."]}}